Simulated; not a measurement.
{"formula": "AlO(OH)", "space_group": "Pnma", "property": "the elastic constants, and the bulk, shear and Young's moduli", "method": {"name": "small strains, starting from the crystal as relaxed in rVV10", "program": "VASP 6.6.1", "run_in": "rVV10", "as_run": ["VASP strained the relaxed crystal, in rVV10."], "in_general": "The cell is strained slightly along each independent direction, its atoms are relaxed, and the elastic constants are read from the stresses, in the ground state's own method and magnetic order. The moduli are Hill's means for a dense polycrystal at 0 K. They say how a perfect crystal gives at first, and nothing of when it yields or breaks. Our DFT code, VASP or ABINIT gives the forces and stresses, and our own scripts fit the constants to them. Outside our DFT code they also relax the atoms, and they correct VASP's stress for its cutoff."}, "notes": ["VASP strained the relaxed crystal, in rVV10."], "structure": {"cell": {"a": 9.542, "b": 2.884, "c": 4.446}, "sites": [["Al", "4c", 0.1447, 0.25, 0.0478], ["O", "4c", 0.3018, 0.25, 0.7912], ["O", "4c", 0.446, 0.25, 0.3042], ["H", "4c", 0.412, 0.25, 0.0902]], "relaxed_in": "rVV10", "starting_structure": "a measured one from the Crystallography Open Database"}, "values": {"bulk_modulus_in_GPa": 147, "shear_modulus_in_GPa": 109, "Young's_modulus_in_GPa": 262}, "notes_on_the_results": {"notes": ["Elastic constants in GPa (atoms relaxed under strains of about 1%, x along a and y in the plane of a and b): C₁₁ = 307, C₁₂ = 91.6, C₁₃ = 73.8, C₂₂ = 360, C₂₃ = 48.2, C₃₃ = 251, C₄₄ = 89.8, C₅₅ = 111, C₆₆ = 116.", "A polycrystal, by Hill's mean: bulk modulus 147 GPa, shear modulus 109 GPa, Young's modulus 262 GPa, Poisson's ratio 0.20."]}, "run_times": {"this_calculation": ["The learned potential PET-OMat, finite-difference Hessian to precondition DFT's relaxation, 7 runs (16 atoms): 9 to 13 s each on 4 vCPUs, summing to 77 s.", "VASP, rVV10 relaxation in a fixed cell for the elastic constants, 7 runs (16 atoms, 160 k-points): from 55 s (2 steps) to 2.7 min (3 steps) on 32 vCPUs, summing to 12 min.", "Together these used 6.7 vCPU-hours."]}}